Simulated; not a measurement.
{"formula": "GaBi", "space_group": "P4/nmm", "property": "optical response and colour of a metal", "method": {"name": "r²SCAN+rVV10", "program": "dft", "known_error": "In our tests on 21 metals, its reflectance near 633 nm missed the measured one by 4 percentage points in the median, but by 19 to 28 in copper, TiN and AuAl₂, and in an earlier test by 38 in VN."}, "notes": ["The spectrum is that of independent particles, without local fields or spin–orbit coupling. The free electrons' damping isn't calculated, but taken as 0.1 eV. The transitions between bands are smeared by 0.1 eV, and their lifetimes, which would smooth peaks and dips, are left out.", "A reflectance is a flat surface's at normal incidence, and the colour is that of its mirror reflection in daylight. They and ε are means over polarisations. The film is free-standing and has that mean ε, and the sunlight is AM1.5G. The sphere is far smaller than the wavelength, and a value for a range is a mean over photon energy.", "Local fields would change ε most for light polarised perpendicular to its layers.", "The lowest plasmon is taken as the first energy at which ε₁ rises through zero with an ε₂ under 2, or under 5 if that zero is sharp. The strongest peak of energy loss can lie far higher. Over 8 eV ε₁ often grazes zero, so the plasmon can be many eV wide, and another zero could have counted. Its energy hasn't been tested against measurement."], "caution": "The crystal's structure or ground state is in some doubt; see the notes after the results.", "values": {"unscreened_plasma_energy_of_free_electrons_eV": 7.52, "least_unscreened_plasma_energy_over_polarisations_eV": 3.35, "polarisation_of_plasmon_and_onset": "across c", "lowest_plasmon_eV": 14.25, "interband_onset_eV": null, "reflectance_percent": {"450 nm": 71, "550 nm": 73, "633 nm": 71, "650 nm": 71}, "permittivity_at_633_nm": {"ε1": -9.0, "ε2": 27}, "interband_ε2": {"0.5 eV": 19, "0.75 eV": 26, "1 eV": 33, "1.25 eV": 53, "1.5 eV": 30, "2 eV": 27, "3 eV": 14, "5 eV": 5.6}, "plasmonic_quality_−ε1/ε2_at_633_nm": 0.34, "colour_CIELAB": {"L*": 88, "a*": -2, "b*": 1, "C*": 3}, "sunlight_absorbed_by_an_opaque_piece_percent": 27, "daylight_through_a_10_nm_film_percent": 14, "width_of_hyperbolic_range_eV": 0.16, "absorption_of_a_small_sphere_in_water_um2_per_um3": {"400 to 700 nm": 8.7, "700 to 1350 nm": 2.3}, "mean_interband_ε2_from_800_to_2500_nm": 34}, "structure": {"origin_choice": 2, "cell": {"a": 3.911, "c": 6.815}, "sites": [["Ga", "2c", 0.25, 0.25, 0.1306], ["Bi", "2c", 0.25, 0.25, 0.7106]], "relaxed_in": "r²SCAN+rVV10", "starting_structure": "a calculated one from the Alexandria database"}, "ground_state": {"method": "r²SCAN+rVV10", "program": "dft", "energy_above_hull_meV_per_atom": 133, "magnetic_order": "none"}, "notes_on_the_results": {"notes": ["The free electrons' plasma energy is 7.52 eV (8.9 across c and 3.4 along c). The plasmon is given for light polarised across c, where the crystal conducts best. With the transitions between bands, the lowest plasmon lies at 14.25 eV, where that polarisation's ε₁ rises through zero and ε₂, with the free electrons' part, is 0.24.", "Up to 8 eV, the mean ε₂ of the transitions between bands has a local peak of 54 at 1.2 eV. For light polarised across c, the ε₂ of the transitions between bands is already over 1 at 0.3 eV, the lowest energy that is looked at, so no onset is given. A clear window, in which it stays under 1 just above the plasmon, is looked for only where the plasmon lies under 5 eV.", "At 633 nm, by axis, ε is −25 + 24i across c and 22 + 33i along c. Depending on the polarisation, it reflects 78% across c and 57% along c, a contrast of 21 points.", "Between 0.5 and 5 eV, a small sphere of it in water absorbs with its most prominent peak at 4.01 eV, where its cross-section for each volume is 58 μm² per μm³ and ε is −5.2 + 5.1i for the polarisation that absorbs most. By 5 eV that cross-section has risen further, to 76. The sphere's plasmon needs ε₁ near −3.5 and a small ε₂.", "From 0.65 eV to 0.81 eV the crystal is hyperbolic: ε₁ is negative for one polarisation and positive for another, and in both larger in size than ε₂. The loss matters least at 0.72 eV, where ε is −112 + 50i across c and 22 + 18i along c. Its lower end is set by the positive ε₁, and just beyond it ε is 14 + 15i along c. Its upper end is set by the positive ε₁, and just beyond it ε is 25 + 25i along c.", "The remaining notes are on the crystal's structure and ground state.", "The crystal's relaxation began in space group Pmmn with 4 atoms in the primitive cell, and ended within 0.03 Å of the higher symmetry of space group P4/nmm.", "Another structure of this formula, one from the Materials Project in space group F-43m, lies 129 meV per atom below the crystal."]}, "run_times": {"this_property": ["r²SCAN+rVV10 single point with independent-particle optics (4 atoms, 576 k-points, 60 bands, k·p interpolation between the k-points): 36 s on 4 vCPUs (Intel Xeon)."]}}